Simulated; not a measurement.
{"formula": "Y3Co2Ge3", "space_group": "Cmcm", "property": "altermagnetism and spin splitting", "method": {"name": "r²SCAN", "program": "dft", "known_error": "Its classing of a given order agreed with a second analysis for all 137 antiferromagnets in our tests, so it is as sure as the calculated order and structure."}, "notes": ["The remaining notes are on the crystal's structure and ground state.", "r²SCAN puts the magnetic metals Cr, Fe and Co too low in energy beside many of their compounds, so one that has been made can seem unstable, most of all where that element is among its competing phases.", "r²SCAN can give a metal moments that are too large, or that the real one lacks, and can choose the wrong order."], "structure": {"cell": {"a": 4.191, "b": 10.47, "c": 13.938}, "sites": [["Y", "4c", 0, 0.1367, 0.25], ["Y", "8f", 0, 0.4157, 0.1096], ["Co", "8f", 0, 0.29, 0.5867], ["Ge", "4c", 0, 0.8336, 0.25], ["Ge", "8f", 0, 0.122, 0.0411]], "relaxed_in": "r²SCAN", "starting_structure": "a calculated one from the Materials Cloud three-dimensional crystals database, as copied in the data set Massive Atomic Diversity"}, "values": {"is_altermagnet": false, "largest_spin_moment_within_a_sphere_μB": 1.32, "best_other_order_less_best_altermagnet_meV_per_magnetic_atom": -41}, "ground_state": {"method": "r²SCAN", "program": "dft", "energy_above_hull_meV_per_atom": 11, "magnetic_order": "antiferromagnetic"}, "notes_on_the_results": {"notes": ["In the calculated order, spins are parallel out to 4.55 Å, and opposed in all of the Co–Co pairs at 5.02 Å and in all at 5.64 Å. The real crystal's pattern can be another.", "It isn't an altermagnet, since a translation takes one spin's atoms to the other's, which makes the two spins' bands the same at every k-point. Of the orders that were searched, the best altermagnet lies 41 meV per Co higher. That compares the best order of each sort on the structure and k-points of the search's rougher runs, and so leaves out what each gains by relaxing."]}}